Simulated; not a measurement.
{"formula": "FePd5S", "space_group": "P4/mmm", "property": "electric field gradients and quadrupole couplings", "method": {"name": "r²SCAN", "program": "dft", "known_error": "In our tests on 74 crystals, none a known magnet or with a U, 83 quadrupole couplings lay typically 10% from the measured ones, but small ones can be far off, and in four salts with nearly degenerate d orbitals Fe's Mössbauer splittings were mostly 1.6 to 3 times too large."}, "notes": ["The gradients are for atoms at rest. Vzz is the tensor's principal value of largest size. A coupling is the size of eQVzz/h, for the isotope's tabulated quadrupole moment Q (Stone, IAEA, INDC(NDS)-0833, 2021). A site's number counts its element's sites in the structure's order.", "The gradients are those of the magnetic state, whose order, uneven filling of the orbitals or slight distortion can give a site a gradient or an asymmetry that the structure's symmetry forbids. Where it makes a site's atoms differ, the largest is given. An NQR line leaves out the hyperfine field of that order, which would split it.", "The remaining notes are on the crystal's structure and ground state.", "r²SCAN can give a metal moments that are too large, or that the real one lacks, and can choose the wrong order."], "caution": "Some of these results are doubtful; see the notes after them.", "structure": {"cell": {"a": 3.917, "c": 6.826}, "sites": [["Fe", "1a", 0, 0, 0], ["Pd", "1c", 0.5, 0.5, 0], ["Pd", "4i", 0, 0.5, 0.2805], ["S", "1d", 0.5, 0.5, 0.5]], "relaxed_in": "r²SCAN", "starting_structure": "a calculated one from the Alexandria database"}, "values": {"sites": {"Fe": {"Vzz_1e21_V_per_m2": 4.73, "asymmetry": 0.0}, "Pd1": {"Vzz_1e21_V_per_m2": null}, "Pd2": {"Vzz_1e21_V_per_m2": null}, "S": {"Vzz_1e21_V_per_m2": 1.1, "asymmetry": 0.0, "Vzz_axis": "along c", "isotope": "33S", "quadrupole_coupling_size_MHz": 1.85, "highest_NQR_line_MHz": 0.925}}}, "ground_state": {"method": "r²SCAN", "program": "dft", "energy_above_hull_meV_per_atom": 38, "magnetic_order": "antiferromagnetic"}, "notes_on_the_results": {"notes": ["In 10²¹ V/m², Vzz comes out as +0.04 (asymmetry 0.00) at Pd1 and −2.28 (asymmetry 0.96) at Pd2. That isn't given as a value, since it's what is left of large parts that cancel, on which our codes have disagreed.", "By Löwdin's projections, S's p orbital along the axis of Vzz holds 1.45 electrons, and the two across it 1.49 each on average. These counts move charge from anions to cations, so they compare only between sites with like neighbours, and to about 0.03 electron. In our tests an imbalance of under 0.2 electron followed the gradient poorly.", "At Fe, a coarser mesh of k-points may change the gradient by up to a quarter, or by 0.04 × 10²¹ V/m² where it is small.", "Where the asymmetry is near 1, Vzz's sign and axis say little."]}, "run_times": {"this_property": ["r²SCAN single point with electric field gradients, 2 runs (14 atoms, spin-polarised): 23 s (486 k-points) and 32 s (864 k-points) on 16 vCPUs (AMD EPYC).", "r²SCAN single point (14 atoms, 484 k-points, spin-polarised): 25 s on 16 vCPUs (AMD EPYC).", "Together these used 21 vCPU-minutes."]}}